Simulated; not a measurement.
{"formula": "Ce2PdCuSb4", "space_group": "P-4m2", "property": "orbital make-up of the electronic states", "method": {"name": "r²SCAN+rVV10, with Löwdin's projections of the states", "program": "our DFT code", "known_error": "In our tests on 61 crystals, our DFT code and VASP agreed within 0.05 eV on a centre and 1 point on a share nine times in ten, but another choice of orbitals often changes a share by 10 to 60% of itself, and typically moves a centre by 0.1 eV, or by 0.3 for an early metal's d and 0.7 for a metal's p."}, "notes": ["Our DFT code projects the states on free atoms' orbitals, made orthogonal by Löwdin's method, and our own script averages over energy, so counts and shares are approximate.", "A shell's centre is the mean energy of the middle 80% of its filled states, over all its element's atoms, and its marks are the means around their 10% and 90% points. Its count includes its share of the bonds, so a formally empty shell has one too.", "Energies are from the Fermi level, and states are counted down to −12 eV, or −17 for Ce 5d, Sb 5s and Sb 5p. A shell may have gaps between its marks, so its centre is a mean and needn't be a level. Weight in a distant band can pull a mark far out, and the centre too.", "Densities of states are of both spins, and are converged to about 5%, except beside narrow peaks and in dips. Those at the Fermi level are averaged over about 0.1 eV, so beside a steep edge they take in its tail.", "The rest of the states lies in shells that aren't named, such as most elements' outer s, or in no orbital, as between the atoms. Most metals' empty p shells aren't projected on, so their neighbours' counts and shares take in part of that weight.", "The d shell of Ce is wide enough to take in part of the neighbours' states, so its weight in the filled states and at the Fermi level can be too high.", "These states are calculated without spin–orbit coupling, which would split Ce 4f and Sb 5p.", "The remaining notes are on the crystal's structure and ground state.", "r²SCAN leaves the 4f electron of trivalent Ce at the Fermi level, which can make an insulator a metal. A partly filled 4f shell has several states in r²SCAN, and a calculation can end in one that is up to 0.1 eV per atom above the lowest.", "r²SCAN+rVV10 can give a metal moments that are too large, or that the real one lacks, and can choose the wrong order."], "values": {"filled_shells": {"Ce 5d": {"electrons_per_atom": 2.4, "centre_eV": -2.7, "lower_mark_eV": null, "upper_mark_eV": -0.6}, "Ce 4f": {"electrons_per_atom": 1.1, "centre_eV": -0.51, "lower_mark_eV": -1.9, "upper_mark_eV": -0.1}, "Pd 4d": {"electrons_per_atom": 9.3, "centre_eV": -3.23, "lower_mark_eV": -4.6, "upper_mark_eV": -1.4}, "Cu 3d": {"electrons_per_atom": 9.8, "centre_eV": -3.04, "lower_mark_eV": -3.9, "upper_mark_eV": -2.0}, "Sb 5s": {"electrons_per_atom": 1.6, "centre_eV": -9.44, "lower_mark_eV": -10.9, "upper_mark_eV": -4.9}, "Sb 5p": {"electrons_per_atom": 3.4, "centre_eV": -2.9, "lower_mark_eV": -5.5, "upper_mark_eV": -0.8}}, "states_at_the_fermi_level_per_eV_per_atom": 0.68, "mean_states_per_eV_per_atom_in_ranges_from_the_fermi_level": {"−1.5 to 0 eV": 0.73, "−0.3 to 0 eV": 0.55, "0 to 0.3 eV": 0.67, "0 to 1.5 eV": 2.03}, "shares_at_the_fermi_level_percent": {"Ce 4f": 46, "Sb 5p": 27, "Ce 5d": 15, "Pd 4d": 5, "Sb 5s": 2, "Cu 3d": 1, "the rest": 3}, "states_at_the_fermi_level_per_eV_per_atom_of_its_element": {"Ce 5d": 0.41, "Ce 4f": 1.23, "Pd 4d": 0.28, "Cu 3d": 0.075, "Sb 5s": 0.028, "Sb 5p": 0.36}}, "structure": {"cell": {"a": 4.376, "c": 10.022}, "sites": [["Ce", "2g", 0, 0.5, 0.2482], ["Pd", "1a", 0, 0, 0], ["Cu", "1b", 0.5, 0.5, 0], ["Sb", "1c", 0.5, 0.5, 0.5], ["Sb", "1d", 0, 0, 0.5], ["Sb", "2g", 0, 0.5, 0.8456]], "relaxed_in": "r²SCAN+rVV10", "starting_structure": "a calculated one from the Open Quantum Materials Database"}, "ground_state": {"method": "r²SCAN+rVV10", "program": "our DFT code", "energy_above_hull_meV_per_atom": 0, "magnetic_order": "antiferromagnetic"}, "notes_on_the_results": {"notes": ["Part of Ce 5d lies far down, among the s bands, which pull its lower mark down to −8.2 eV, so that isn't given as a value.", "Within 1.5 eV of the Fermi level the density of states, per eV and atom and averaged over about 0.1 eV, is highest (5.62) at +1.35 eV. Within 1.5 eV of the Fermi level it is lowest (0.47) at −0.90 eV."]}, "run_times": {"this_property": ["Our DFT code, r²SCAN+rVV10 single point with density of states (16 atoms, 144 k-points, 847-point k-mesh for the density of states, spin-polarised): 4.8 min on 16 vCPUs (Intel Xeon)."]}}